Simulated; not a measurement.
{"formula": "Ti3NbMn", "space_group": "C2/m", "property": "electric field gradients and quadrupole couplings", "method": {"name": "r²SCAN", "program": "dft", "known_error": "In our tests on 74 crystals, 83 quadrupole couplings of various elements lay typically 10% from the measured ones, and within 25% four times in five, though small ones can be far off."}, "notes": ["The gradients are for atoms at rest. Vzz is the tensor's principal value of largest size. A coupling is the size of eQVzz/h, for the isotope's tabulated quadrupole moment Q (Stone, IAEA, INDC(NDS)-0833, 2021). A site's number counts its element's sites in the structure's order."], "caution": "Some of these results are doubtful; see the notes after them.", "values": {"sites": {"Ti1": {"Vzz_1e21_V_per_m2": -0.81, "asymmetry": 0.8, "isotope": "49Ti", "quadrupole_coupling_size_MHz": 4.82, "highest_NQR_line_MHz": 0.963}, "Ti2": {"Vzz_1e21_V_per_m2": 2.34, "asymmetry": 0.59, "isotope": "49Ti", "quadrupole_coupling_size_MHz": 14.0, "highest_NQR_line_MHz": 2.88}, "Ti3": {"Vzz_1e21_V_per_m2": 0.98, "asymmetry": 0.54, "isotope": "49Ti", "quadrupole_coupling_size_MHz": 5.85, "highest_NQR_line_MHz": 1.22}, "Nb": {"Vzz_1e21_V_per_m2": 4.42, "asymmetry": 0.95, "Vzz_axis": "along its bonds to Nb and Ti", "isotope": "93Nb", "quadrupole_coupling_size_MHz": 34.2, "highest_NQR_line_MHz": 5.27}, "Mn": {"Vzz_1e21_V_per_m2": 1.56, "asymmetry": 0.23, "isotope": "55Mn", "quadrupole_coupling_size_MHz": 12.5, "highest_NQR_line_MHz": 3.71}}}, "structure": {"cell": {"a": 15.655, "b": 3.02, "c": 6.842, "beta": 102.89}, "sites": [["Ti", "4i", 0.003, 0, 0.207], ["Ti", "4i", 0.1853, 0, 0.8823], ["Ti", "4i", 0.1983, 0, 0.3199], ["Nb", "4i", 0.4032, 0, 0.4548], ["Mn", "4i", 0.3989, 0, 0.9408]], "relaxed_in": "r²SCAN", "starting_structure": "a calculated one from the Alexandria database"}, "ground_state": {"method": "r²SCAN", "program": "dft", "energy_above_hull_meV_per_atom": 42, "magnetic_order": "none"}, "notes_on_the_results": {"notes": ["By Löwdin's projections, Nb's d orbitals hold 4.60 electrons, and dxy + dx²−y² − (dxz + dyz)/2 − dz² is −0.01, with z along the axis of Vzz. These counts move charge from anions to cations, so they compare only between sites with like neighbours, and to about 0.03 electron. A positive imbalance makes Vzz more positive, but uneven p orbitals, which aren't counted, often outweigh it.", "At Ti1, Ti2, Ti3 and Mn, a coarser mesh of k-points may change the gradient by up to a quarter, or by 0.04 × 10²¹ V/m² where it is small.", "Where the asymmetry is near 1, Vzz's sign and axis say little."]}, "run_times": {"this_property": ["r²SCAN single point with electric field gradients, 2 runs (10 atoms): 29 s (1,470 k-points) and 37 s (2,916 k-points) on 16 vCPUs (AMD EPYC).", "r²SCAN single point (10 atoms, 648 k-points): 23 s on 16 vCPUs (AMD EPYC).", "Together these used 24 vCPU-minutes."]}}